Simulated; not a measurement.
{"formula": "SrIrGe", "space_group": "P6_3/mmc", "property": "relaxed structure and formation energy", "method": {"name": "r²SCAN", "program": "our DFT code", "known_error": "On alloys and other crystals with few anions or none in our tests, it missed measured formation enthalpies by 0.05 eV per atom and volumes by 1.5% on average. Its competing phases and elements may have used any of our builds. Put on one zero, their energies agreed within 0.13 meV per atom in nine of ten, but about one magnetic run in fifty ended in another state."}, "notes": ["A learned potential took the relaxation's first steps, and DFT finished it. No distortion of lower symmetry was looked for, except any that an order of spins or orbitals brings, so the crystal may be unstable against one.", "The values with spin–orbit coupling rest on a further run, with no atom moved. All the others leave it out. In our tests on six compounds, our DFT code and VASP differed by 0.01 eV per atom on average in the coupling's effect on the formation energy.", "The hull is built from a list of measured and predicted phases of these elements, in the same method. Most of those were relaxed by a learned potential and then loosely by DFT, which in a few left the potential's cell as it was.", "In our tests the cohesive energies of 22 transition metals missed by 0.4 eV per atom on average, and a compound carries its elements' errors in proportion.", "The states at the Fermi level are averaged over about 0.1 eV.", "The formation energy is relative to fcc Sr (ferromagnetic in r²SCAN, unlike the real metal; the moments lower that metal by about 8 meV per Sr atom), fcc Ir and diamond Ge."], "structure": {"cell": {"a": 4.172, "c": 9.411}, "sites": [["Sr", "2a", 0, 0, 0], ["Ir", "2c", "1/3", "2/3", 0.25], ["Ge", "2d", "1/3", "2/3", 0.75]], "relaxed_in": "r²SCAN", "before_relaxation": {"source": "a calculated one from the Alexandria database", "space_group": "P6_3/mmc", "cell": {"a": 4.215, "c": 9.4}, "sites": [["Sr", "2a", 0, 0, 0], ["Ir", "2c", "1/3", "2/3", 0.25], ["Ge", "2d", "1/3", "2/3", 0.75]]}}, "values": {"formation_energy_eV_per_atom": -0.63, "energy_above_hull_meV_per_atom": 48, "cohesive_energy_eV_per_atom": 4.9, "band_gap_eV": 0.0, "states_at_fermi_level_per_eV_per_atom": 0.57, "unenhanced_sommerfeld_coefficient_mJ_per_K2_per_mol_of_atoms": 1.35, "density_g_per_cm3": 8.25, "volume_Å3_per_atom": 23.64, "magnetic_order": "none", "formation_energy_with_spin_orbit_eV_per_atom": -0.612, "band_gap_with_spin_orbit_eV": 0.0, "states_at_fermi_level_with_spin_orbit_per_eV_per_atom": 0.69, "dimensions_of_bonding": 3, "is_polar": false, "nearest_neighbours_Å": {"Ir–Ge": 2.41, "Sr–Ir": 3.37}, "neighbours": {"Sr": "6 Ir at 3.37 Å and 6 Ge at 3.37 Å", "Ir": "3 Ge at 2.41 Å and 6 Sr at 3.37 Å", "Ge": "3 Ir at 2.41 Å and 6 Sr at 3.37 Å"}, "lowest_mixture_of_other_formulas": [{"formula": "Sr3Ir4Ge4", "space_group": "I-43m", "share_of_atoms": 0.611, "formation_energy_eV_per_atom": -0.707, "structure_is_by_analogy": true}, {"formula": "Sr3Ir2Ge2", "space_group": "Pbcm", "share_of_atoms": 0.389, "formation_energy_eV_per_atom": -0.632, "structure_is_from": "Alexandria"}], "energy_above_that_mixture_meV_per_atom": 48}, "notes_on_the_results": {"notes": ["Another structure of this formula, one from Alexandria in space group P4/nmm, lies 36 meV per atom below the crystal. That structure has a formation energy of −0.666 eV per atom and 25.0 Å³ per atom, and is listed with 6 atoms in its primitive cell. On its own mesh of k-points, that structure's gap is zero in r²SCAN.", "No lower state came from starting with parallel or opposed spins."]}, "run_times": {"relaxation_and_ground_state": ["The learned potential PET-MAD, first guess at the structure, which DFT may not use (6 atoms): 9 s on 4 vCPUs (AMD EPYC).", "Our DFT code, r²SCAN single point, 9 runs: from 6 s (6 atoms, 108 k-points, spin-polarised) to 21 s (12 atoms, 162 k-points, spin-polarised, light settings) on 4 vCPUs (Intel Xeon), summing to 2.0 min.", "Our DFT code, r²SCAN single point, 2 runs (12 atoms, 200 k-points, spin-polarised, light settings): 13 to 19 s each on 16 vCPUs (Intel Xeon).", "Our DFT code, r²SCAN relaxation (6 atoms, 324 k-points, 5 steps): 26 s on 4 vCPUs (Intel Xeon).", "Our DFT code, r²SCAN relaxation (6 atoms, 864 k-points, 4 steps): 10 s on 16 vCPUs (Intel Xeon).", "Our DFT code, r²SCAN single point with band energies (6 atoms, 500 k-points, bands at 138 k-points): 19 s on 4 vCPUs (Intel Xeon).", "Our DFT code, r²SCAN single point with density of states (6 atoms, 147 k-points, 1,176-point k-mesh for the density of states): 18 s on 4 vCPUs (Intel Xeon).", "Our DFT code, r²SCAN+SOC single point with density of states (6 atoms, 147 k-points, 1,176-point k-mesh for the density of states): 17 s on 16 vCPUs (Intel Xeon).", "Together these used 29 vCPU-minutes."]}}